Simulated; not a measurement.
{"formula": "Ag5Pb2O6", "space_group": "P-31m", "property": "optical response and colour of a metal", "method": {"name": "r²SCAN", "program": "dft", "known_error": "In our tests on 21 metals, its reflectance near 633 nm missed the measured one by 4 percentage points in the median, but by 19 to 28 in copper, TiN and AuAl₂, and in an earlier test by 38 in VN."}, "notes": ["The spectrum is that of independent particles, without local fields or spin–orbit coupling. The free electrons' damping isn't calculated, but taken as 0.1 eV. The transitions between bands are smeared by 0.1 eV, and their lifetimes, which would smooth peaks and dips, are left out.", "A reflectance is a flat surface's at normal incidence, and the colour is that of its mirror reflection in daylight. They and ε are means over polarisations. The film is free-standing and has that mean ε, and the sunlight is AM1.5G. The sphere is far smaller than the wavelength, and a value for a range is a mean over photon energy.", "r²SCAN puts the filled d bands of Ag too high, so any transitions from them begin too low, in a true metal by some tenths of an eV.", "The lowest plasmon is taken as the first energy at which ε₁ rises through zero with an ε₂ under 2, or under 5 if that zero is sharp. The strongest peak of energy loss can lie far higher."], "values": {"unscreened_plasma_energy_of_free_electrons_eV": 2.43, "least_unscreened_plasma_energy_over_polarisations_eV": 1.96, "polarisation_of_plasmon_and_onset": "across c", "lowest_plasmon_eV": 0.95, "interband_onset_eV": 1.76, "width_of_clear_window_above_plasmon_eV": 0.81, "reflectance_percent": {"450 nm": 25, "550 nm": 27, "633 nm": 24, "650 nm": 24}, "permittivity_at_633_nm": {"ε1": 7.6, "ε2": 2.9}, "interband_ε2": {"0.5 eV": 0.0, "0.75 eV": 0.01, "1 eV": 0.11, "1.25 eV": 1.3, "1.5 eV": 1.6, "2 eV": 3.0, "3 eV": 4.8, "5 eV": 5.0}, "colour_CIELAB": {"L*": 58, "a*": -4, "b*": 2, "C*": 5}, "sunlight_absorbed_by_an_opaque_piece_percent": 74, "daylight_through_a_10_nm_film_percent": 60, "width_of_hyperbolic_range_eV": 0.19, "absorption_of_a_small_sphere_in_water_um2_per_um3": {"400 to 700 nm": 9.8, "700 to 1350 nm": 2.6}, "mean_interband_ε2_from_800_to_2500_nm": 0.6}, "structure": {"cell": {"a": 5.947, "c": 6.468}, "sites": [["Ag", "2e", 0, 0, 0.2251], ["Ag", "3f", 0.5, 0, 0], ["Pb", "2d", "1/3", "2/3", 0.5], ["O", "6k", 0.3783, 0, 0.3085]], "relaxed_in": "r²SCAN", "starting_structure": "a calculated one from the Materials Project"}, "ground_state": {"method": "r²SCAN", "program": "dft", "energy_above_hull_meV_per_atom": 0, "magnetic_order": "none"}, "notes_on_the_results": {"notes": ["The free electrons' plasma energy is 2.43 eV (2.6 across c and 2.0 along c). The plasmon is given for light polarised across c, where the crystal conducts best. With the transitions between bands, the lowest plasmon lies at 0.95 eV, where that polarisation's ε₁ rises through zero and ε₂, with the free electrons' part, is 0.84. By axis, the lowest plasmons are: 0.95 eV across c and 0.66 eV along c.", "Up to 8 eV, the mean ε₂ of the transitions between bands has local peaks of 5.5 at 2.4 eV and 6.2 at 3.9 eV. For light polarised across c, the ε₂ of the transitions between bands first reaches 1 at 1.76 eV. It stays under 1 from the plasmon up to 1.76 eV, which is a clear window of 0.81 eV.", "Between 0.5 and 5 eV, a small sphere of it in water absorbs with its most prominent peak at 0.80 eV, where its cross-section for each volume is 41 μm² per μm³ and ε is −3.2 + 1.3i for the polarisation that absorbs most. The sphere's plasmon needs ε₁ near −3.5 and a small ε₂.", "From 0.70 eV to 0.89 eV the crystal is hyperbolic: ε₁ is negative for one polarisation and positive for another, and in both larger in size than ε₂. The loss matters least at 0.76 eV, where ε is −4.4 + 1.6i across c and 2.4 + 0.87i along c. Its lower end is set by the positive ε₁, and just beyond it ε is 0.90 + 1.2i along c. Its upper end is set by the negative ε₁, and just beyond it ε is −0.94 + 0.97i across c.", "The remaining notes are on the crystal's structure and ground state.", "The crystal's relaxation began in space group P31m with 13 atoms in the primitive cell, and ended within 0.03 Å of the higher symmetry of space group P-31m."]}, "run_times": {"this_property": ["r²SCAN single point with independent-particle optics (13 atoms, 448 k-points, 141 bands, k·p interpolation between the k-points): 2.1 min on 4 vCPUs (AMD EPYC)."]}}